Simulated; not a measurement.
{"formula": "Li2AgOsCl8", "space_group": "P-1", "property": "Mössbauer parameters", "of": {"nucleus": "189Os"}, "method": {"name": "r²SCAN+rVV10", "program": "dft", "known_error": "These runs use the DFT code's usual PAW data, as the ground state did."}, "notes": ["The parameters are for atoms at rest. Velocities are for the γ ray of 36.2 keV. The coupling is eQVzz, for the ground level's tabulated quadrupole moment Q of +860 mb (Stone, IAEA, INDC(NDS)-0833, 2021).", "The hyperfine field rests on the calculated magnetic order, leaves out its orbital and dipolar parts, which can be as large, and isn't given as a value. It has hardly been tested at this nucleus, and may be several times off.", "The isomer shift is against a source of ¹⁸⁹Ir, from the density at the nucleus by a straight line that is fitted to the measured shifts of 5 sites. So few sites, none of them in an alloy, make the known error itself unsure, and three of them are complex ions, which we calculated in salts of our own choice. We haven't compared this nucleus's calculated couplings with measured ones.", "Spin–orbit coupling is left out, which can move the gradients at and beside Os. In our tests it moved some heavy elements' by next to nothing, and Bi's in Bi₂Se₃ by over half.", "The gradients are those of the magnetic state, whose order, uneven filling of the orbitals or slight distortion can give a site a gradient or an asymmetry that the structure's symmetry forbids.", "The gradient at Os depends on how its open d shell is filled, which spin–orbit coupling, left out here, can change. In our tests on four salts of Fe with nearly degenerate d orbitals, the splittings were mostly 1.6 to 3 times too large.", "The remaining notes are on the crystal's structure and ground state.", "Without a U, the gap in r²SCAN+rVV10 of a compound with moments on an open d shell can be several times too narrow.", "The magnetic orders were compared without spin–orbit coupling, which is strong on Os, and can change which is lowest.", "r²SCAN+rVV10 can choose the wrong magnetic order, or give one to a crystal that really has none."], "structure": {"cell": {"a": 6.087, "b": 6.198, "c": 7.961, "alpha": 68.82, "beta": 87.77, "gamma": 74.4}, "sites": [["Li", "2i", 0.451, 0.3219, 0.1838], ["Ag", "1a", 0, 0, 0], ["Os", "1b", 0, 0, 0.5], ["Cl", "2i", 0.0664, 0.2743, 0.2232], ["Cl", "2i", 0.1118, 0.2068, 0.6542], ["Cl", "2i", 0.3695, 0.7651, 0.5241], ["Cl", "2i", 0.3934, 0.7419, 0.0721]], "relaxed_in": "r²SCAN+rVV10", "starting_structure": "a calculated one from the Alexandria database"}, "values": {"sites": {"Os": {"isomer_shift_mm_per_s": 0.47, "quadrupole_coupling_mm_per_s": -9.53, "Vzz_1e21_V_per_m2": -13.4, "asymmetry": 0.3, "Vzz_axis": "towards a neighbouring Cl", "contact_hyperfine_field_T": null}}}, "ground_state": {"method": "r²SCAN+rVV10", "program": "dft", "energy_above_hull_meV_per_atom": 42, "magnetic_order": "antiferromagnetic"}, "notes_on_the_results": {"notes": ["At Os the calculation gives a contact hyperfine field of size 60.6 T.", "By Löwdin's projections in the DFT code, Os's d orbitals hold 6.25 electrons, and dxy + dx²−y² − (dxz + dyz)/2 − dz² is −0.14, with z along the axis of Vzz. These counts move charge from anions to cations, so they compare only between sites with like neighbours, and to about 0.03 electron. A positive imbalance makes Vzz more positive, but uneven p orbitals, which aren't counted, often outweigh it."]}, "run_times": {"this_property": ["r²SCAN+rVV10 single point with electric field gradients (24 atoms, 168 k-points, spin-polarised): 68 s on 16 vCPUs (Intel Xeon).", "r²SCAN+rVV10 single point (24 atoms, 168 k-points, spin-polarised): 1.8 min on 16 vCPUs (Intel Xeon).", "Together these used 47 vCPU-minutes."]}}